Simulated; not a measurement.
{"formula": "HfZrO4", "space_group": "P2_1", "property": "a dopant's or impurity's charge states, levels and formation energy", "of": {"defect": "Er on Zr's site"}, "series": ["Guests on Zr's site in HfZrO4 (P2_1)", "Er on Zr's site in different crystals"], "results": {"r²SCAN": {"method": {"name": "r²SCAN supercell at one k-point, searched from several starting structures in PBEsol, corrected for its size, and set against HSE06's band edges, with the energies of the states that are stable or nearly so from a larger supercell of 192 atoms, with the 4f electrons of Er held in the core, as many as Er³⁺ has", "program": "VASP 6.6.1 for the supercells and the alignment of the band edges, and our DFT code for the host's permittivities, gap in HSE06 and competing phases, with our own scripts for the search, the relaxations and the size correction", "known_error": "As it's run here, 23 levels of single acceptors were 0.20 eV from measured ones on average, or 48% of their mean depth, and mostly too deep. It gave no value for 1 more, which may be the harder ones. The tests of the method as it's run here weren't blind: the calculation, and our rules for which values count, were refined after results on those cases had been seen, though nothing was fitted to them. With earlier builds and no larger supercell, a blind test missed our pass mark on 15 acceptors, whose depths were 0.20 eV from measured ones on average (75% of the mean depth), and mostly too large. Any level at which the 4f shell of Er gains or loses an electron is missing, and so is any charge that needs one. Localised holes have come out as much as 0.8 eV too deep, which for Zn in Ga₂O₃ was 108% of the measured depth. Formation energies were checked only for 8 interstitial 3d metals in Si, and were 0.43 eV (16%) from measured ones on average, and mostly too low.", "formation_energies": "They are VASP's, all raised by 0.38 eV, which is our DFT code's difference from it on single points at a charge of −1, each with its own elements. That is because VASP's PAW files here are lighter. The codes' difference can change with the guest's valence and bonds, so at another charge most of that shift may not apply."}, "values": {"host_band_gap_in_HSE06_eV": 5.71, "stable_charges": [1, 0, -1], "transition_levels": [{"charges": "+1/0", "rests_on": "the carrier's orbital in the distorted cell without it, which avoids self-interaction", "above_valence_band_eV": 0.73, "below_conduction_band_eV": 4.97}, {"charges": "0/-1", "rests_on": "the carrier's orbital in the distorted cell without it, which avoids self-interaction", "above_valence_band_eV": 0.76, "below_conduction_band_eV": 4.95, "kind": "hole localised at the defect"}], "formation_energy_with_fermi_level_at_valence_band_top_eV": {"+1": 0.99, "0": 1.73, "-1": 2.48}, "formation_energy_with_fermi_level_in_mid_gap_eV": -0.37, "growth_for_these_energies": {"favours_the_defect": "most", "chemical_potentials_from_elements_at_0_K_eV": {"Er": -8.1, "Zr": -9.04}, "in_equilibrium_with": ["the phases into which the crystal would decompose, in its place", "O₂ gas at 1000 K and 1 bar", "solid ZrO₂ from the Materials Project", "solid HfO₂ from the Materials Project", "solid Er₄Hf₃O₁₂ (structure by analogy)"]}, "unpaired_electrons_outside_4f_shells": {"+1": 0, "0": 1, "-1": 0}, "capture_of_a_carrier": {"charge_before": 0, "captures": "electron", "zero_phonon_line_eV": 4.95, "relaxation_energy_eV": 1.04, "mean_phonon_energy_meV": 51, "huang_rhys_factor": 20.5, "classical_barrier_to_nonradiative_capture_eV": 3.65, "emission_peak_if_radiative_eV": 3.91, "emission_width_at_300_K_eV": 0.62}, "further_charges_may_be_stable": true}, "bader_charges": {"method": "Bader's partition of r²SCAN's density in our DFT code, on VASP's structures and spins, in units of e. They are usually much smaller than formal charges.", "by_the_cell's_charge": {"+1": {"guest": 2.22, "atom_that_it_replaces": 2.69, "nearest_neighbours": [{"element": "O", "count": 7, "mean_charge": -1.28, "in_the_perfect_crystal": -1.36}]}, "−1": {"guest": 2.21, "atom_that_it_replaces": 2.69, "nearest_neighbours": [{"element": "O", "count": 7, "mean_charge": -1.37, "in_the_perfect_crystal": -1.36}]}}}, "second_code": {"method": "Our DFT code repeated the stable states in r²SCAN as single points on VASP's structures and spins, with its own PAW files and its own energies of the elements. It then searched each for a lower electronic state, with the spin free and the atoms held. The structures, the band edges, any change in a larger supercell and any hydrogen-like estimate are taken from the first calculation, so those aren't checked. For a localised carrier only the closed shell at its structure was repeated, since its energy is taken from that.", "levels_above_valence_band": {"(+1/0)": {"VASP_eV": 0.73, "dft_eV": 0.75, "difference_as_percent_of_the_gap": 0.3}, "(0/−1)": {"VASP_eV": 0.76, "dft_eV": 0.75, "difference_as_percent_of_the_gap": -0.2}}, "formation_energy_from_the_elements_in_mid_gap": {"VASP_eV": 0.2, "dft_eV": 0.58, "difference_as_percent": 194.9}, "search_by_charge": {"+1": "It found no state more than 0.05 eV lower.", "−1": "It found no state more than 0.05 eV lower."}}}, "HSE06": {"method": {"name": "HSE06 supercell at one k-point, with the atoms relaxed from where r²SCAN left them after a search in PBEsol, and corrected for its size, with r²SCAN's changes of energy in a larger supercell of 192 atoms, with the 4f electrons of Er held in the core, as many as Er³⁺ has", "program": "Our DFT code, after the semilocal runs in VASP 6.6.1, with our own scripts for the search, the relaxations and the size correction", "known_error": "As it's run here, 22 levels of single acceptors were 0.12 eV from measured ones on average, or 29% of their mean depth. It gave no value for 2 more, which may be the harder ones. The tests of the method as it's run here weren't blind: the calculation, and our rules for which values count, were refined after results on those cases had been seen, though nothing was fitted to them. Any level at which the 4f shell of Er gains or loses an electron is missing, and so is any charge that needs one. It usually binds a localised hole less deeply than the study in r²SCAN does."}, "values": {"host_band_gap_eV": 5.74, "stable_charges": [1, -1], "transition_levels": [{"charges": "+1/-1", "above_valence_band_eV": 0.88, "below_conduction_band_eV": 4.86}], "further_charges_may_be_stable": true}}, "DD-RSH-CAM": {"method": {"name": "DD-RSH-CAM supercell at one k-point, with the atoms relaxed from where r²SCAN left them after a search in PBEsol, and corrected for its size, with r²SCAN's changes of energy in a larger supercell of 192 atoms, with the 4f electrons of Er held in the core, as many as Er³⁺ has", "program": "Our DFT code, after the semilocal runs in VASP 6.6.1, with our own scripts for the search, the relaxations and the size correction", "known_error": "As it's run here, 20 levels of single acceptors were 0.53 eV from measured ones on average, or 122% of their mean depth, and mostly too deep. We count that as a miss. It gave no value for 4 more, which may be the harder ones. The tests of the method as it's run here weren't blind: the calculation, and our rules for which values count, were refined after results on those cases had been seen, though nothing was fitted to them. Any level at which the 4f shell of Er gains or loses an electron is missing, and so is any charge that needs one. Localised holes have come out over 1 eV too deep, which for Li in MgO is over 150% of the measured depth."}, "values": {"host_band_gap_eV": 6.72, "stable_charges": [1, -1], "transition_levels": [{"charges": "+1/-1", "above_valence_band_eV": 1.58, "below_conduction_band_eV": 5.14}], "further_charges_may_be_stable": true}}}, "formation_energy_from_the_elements_in_mid_gap": {"about": "The guest comes from its element at 0 K, and any atom that it replaces returns to its own, so no compound limits their chemical potentials. The Fermi level is in the middle of HSE06's gap, and each method has its own lowest charge there. The elements have r²SCAN's structures and magnetic orders in each method, but for weak moments and moves worth under 0.05 eV, and any change that r²SCAN found in a larger supercell is added in each. Unless it's noted otherwise, the r²SCAN and rev-vdW-DF2 values are VASP's, shifted by our DFT code's difference from it on single points in r²SCAN. The HSE06 value comes from the same code and supercells as its levels, with no dispersion forces. The rev-vdW-DF2 value comes from single points in VASP on r²SCAN's structures and spins, at each charge within 0.5 eV of the lowest in r²SCAN. HSE06's and rev-vdW-DF2's formation energies haven't been checked against measurements. HSE06's value rests on elemental Zr, and a hybrid is poorly suited to a metal with partly filled d bands. The shift of VASP's values is 0.38 eV upwards. The 4f electrons of Er are held in the core, in the metal too, which may move all these values alike by some tenths of an eV.", "r²SCAN": {"program": "VASP, shifted towards our DFT code", "charge": -1, "energy_eV": 0.58}, "HSE06": {"program": "our DFT code", "charge": -1, "energy_eV": 0.7, "by_charge_with_fermi_level_at_valence_band_top_eV": {"+1": 1.81, "−1": 3.57}}, "rev-vdW-DF2": {"program": "VASP, shifted towards our DFT code", "charge": -1, "energy_eV": 0.53}, "agreement": {"on_the_sign": "they agree", "spread_eV": 0.17, "spread_as_percent_of_the_mean_size": 28}}, "explaining_quantities": {"about": "These are for the first supercell, and the charges that came out stable, except those whose energy is only an estimate. Each functional relaxes from the last one's structure, and stops once it's predicted to gain under 8 meV more (16 in r²SCAN, after its first step), so distances may be a few hundredths of an Å off its own minimum, or still the last one's. One k-point can split bonds that should be equal, by as much as 6% for a soft centre in a narrow gap, and so a splitting of that size doesn't show a real distortion. A guest's move off its site may be false too. Orbitals are Kohn–Sham ones at the supercell's one k-point, which misses the band edges, and count from that functional's own valence-band top with no correction for the cell's charge, so they aren't transition levels. The nearest atoms needn't all be bonded.", "host_band_edges_on_r²SCAN's_structure_with_the_mean_potentials_aligned": {"r²SCAN": {"valence_band_top_eV": 0.0, "conduction_band_bottom_eV": 4.57}, "HSE06": {"valence_band_top_eV": -0.73, "conduction_band_bottom_eV": 4.98}}, "host_static_permittivity_in_r²SCAN_principal_values": [20.5, 24.6, 25.8], "r²SCAN": {"moments_and_shares": "within VASP's atomic spheres", "nearest_atoms_of_the_replaced_atom_Å": {"O": [2.04, 2.14, 2.14, 2.15, 2.17, 2.27, 2.27]}, "by_charge": {"+1": {"no_atom_moved_in_this_functional": true, "nearest_atoms_Å": {"O": [2.19, 2.22, 2.24, 2.24, 2.25, 2.26, 2.37]}, "guest_off_its_site_Å": 0.09, "largest_move_of_a_host_atom_Å": 0.84, "the_cell's_moment_μB": 0, "highest_filled_orbital": {"eV": -0.09, "percent_on_the_guest": 0}, "lowest_empty_orbital": {"eV": 3.3, "percent_on_the_guest": 4}}, "0": {"nearest_atoms_Å": {"O": [2.14, 2.21, 2.25, 2.26, 2.27, 2.33, 2.39]}, "guest_off_its_site_Å": 0.03, "largest_move_of_a_host_atom_Å": 0.15, "percent_of_the_trapped_carrier_on_the_guest": 1}, "-1": {"no_atom_moved_in_this_functional": true, "nearest_atoms_Å": {"O": [2.15, 2.21, 2.26, 2.26, 2.27, 2.33, 2.34]}, "guest_off_its_site_Å": 0.03, "largest_move_of_a_host_atom_Å": 0.12, "the_cell's_moment_μB": 0, "highest_filled_orbital": {"eV": -0.05, "percent_on_the_guest": 0}, "lowest_empty_orbital": {"eV": 4.62, "percent_on_the_guest": 0}}}}, "HSE06": {"moments_and_shares": "Hirshfeld's and Voronoi's, in our DFT code", "nearest_atoms_of_the_replaced_atom_Å": {"O": [2.04, 2.13, 2.14, 2.15, 2.16, 2.25, 2.26]}, "by_charge": {"+1": {"nearest_atoms_Å": {"O": [2.23, 2.25, 2.25, 2.26, 2.27, 2.38]}, "guest_off_its_site_Å": 0.08, "largest_move_of_a_host_atom_Å": 0.88, "the_cell's_moment_μB": 0, "highest_filled_orbital": {"eV": -0.1, "percent_on_the_guest": 0}, "lowest_empty_orbital": {"eV": 5.25, "percent_on_the_guest": 2}}, "-1": {"nearest_atoms_Å": {"O": [2.16, 2.23, 2.28, 2.28, 2.28, 2.35, 2.35]}, "guest_off_its_site_Å": 0.03, "largest_move_of_a_host_atom_Å": 0.15, "the_cell's_moment_μB": 0, "highest_filled_orbital": {"eV": -0.08, "percent_on_the_guest": 0}, "lowest_empty_orbital": {"eV": 5.8, "percent_on_the_guest": 0}}}}, "DD-RSH-CAM": {"moments_and_shares": "Hirshfeld's and Voronoi's, in our DFT code", "nearest_atoms_of_the_replaced_atom_Å": {"O": [2.03, 2.12, 2.12, 2.13, 2.16, 2.25, 2.29]}, "by_charge": {"+1": {"nearest_atoms_Å": {"O": [2.23, 2.25, 2.26, 2.26, 2.27, 2.4]}, "guest_off_its_site_Å": 0.07, "largest_move_of_a_host_atom_Å": 0.91, "the_cell's_moment_μB": 0, "highest_filled_orbital": {"eV": -0.09, "percent_on_the_guest": 0}, "lowest_empty_orbital": {"eV": 6.36, "percent_on_the_guest": 2}}, "-1": {"nearest_atoms_Å": {"O": [2.16, 2.23, 2.26, 2.28, 2.29, 2.35, 2.37]}, "guest_off_its_site_Å": 0.04, "largest_move_of_a_host_atom_Å": 0.16, "the_cell's_moment_μB": 0, "highest_filled_orbital": {"eV": -0.07, "percent_on_the_guest": 0}, "lowest_empty_orbital": {"eV": 6.8, "percent_on_the_guest": 0}}}}}, "structure": {"host": {"relaxed_in": "r²SCAN", "relaxed_by": "our DFT code", "cell": {"a": 5.051, "b": 5.078, "c": 5.266, "beta": 90.03}, "sites": [["Hf", "2a", 0.2324, 0, 0.032], ["Zr", "2a", 0.234, 0.501, 0.4687], ["O", "2a", 0.0368, 0.2497, 0.7328], ["O", "2a", 0.0386, 0.7501, 0.7708], ["O", "2a", 0.428, 0.1385, 0.3663], ["O", "2a", 0.4337, 0.6431, 0.1328]], "starting_structure": "an ordered model of a disordered alloy, made by putting other elements into a structure from the Materials Project or the Crystallography Open Database and relaxing it with the learned potential PET-OMat"}, "defect_in_r²SCAN": {"supercell_vectors_Å": [[-0.005, 0.0, 10.532], [10.099, 0.0, 5.265], [-0.002, 10.155, 5.266]], "the_16_nearest_atoms_from_the_guest_by_charge_Å": {"+1": [["O", -0.93, -1.28, 1.51], ["O", -1.38, 1.33, -1.11], ["O", -1.33, -1.29, -1.25], ["O", 1.17, 0.83, -1.72], ["O", 1.66, 0.86, 1.25], ["O", 1.1, -1.89, -0.56], ["O", -1.01, 1.37, 1.65], ["O", 1.28, 0.93, 2.71], ["O", 1.81, -1.77, 2.1], ["Hf", 0.08, -2.55, -2.25], ["Zr", -2.26, -2.53, 0.38], ["Hf", 0.07, 2.56, -2.27], ["O", -3.25, 0.71, 0.89], ["Hf", -2.3, 0.02, -2.58], ["Zr", -2.29, 2.57, 0.34], ["Hf", -2.24, 0.02, 2.66]], "0": [["O", 1.8, 0.75, 0.88], ["O", -1.08, -1.31, 1.41], ["O", 0.95, -1.95, -0.59], ["O", 1.03, 0.8, -1.85], ["O", -1.44, 1.32, -1.15], ["O", -1.06, 1.31, 1.61], ["O", -1.48, -1.31, -1.35], ["O", 1.64, -1.77, 2.06], ["Hf", -0.04, -2.54, -2.32], ["Hf", -0.02, 2.55, -2.32], ["O", 0.96, 3.27, -0.57], ["Zr", -2.37, 2.55, 0.31], ["Zr", -2.4, -2.54, 0.32], ["Hf", -2.33, 0.09, -2.64], ["Hf", -2.38, 0.0, 2.6], ["O", -3.37, 0.7, 0.85]], "-1": [["O", 1.8, 0.76, 0.88], ["O", -1.06, -1.3, 1.44], ["O", 0.98, -1.94, -0.6], ["O", -1.43, 1.32, -1.15], ["O", 1.05, 0.81, -1.84], ["O", -1.43, -1.3, -1.31], ["O", -1.05, 1.32, 1.62], ["O", 1.64, -1.77, 2.06], ["Hf", -0.02, -2.54, -2.32], ["Hf", -0.02, 2.55, -2.32], ["O", 0.97, 3.27, -0.57], ["Zr", -2.38, -2.52, 0.31], ["Zr", -2.36, 2.55, 0.3], ["Hf", -2.37, 0.01, 2.61], ["O", -3.36, 0.71, 0.85], ["Hf", -2.35, 0.02, -2.65]]}}}, "notes": {"on all the methods": ["Charges from +1 to −1 were calculated, in a supercell of 96 atoms whose images lie 10.5 Å apart. There, at one mean-value k-point, away from Γ, VASP relaxed 61 defect structures with PBEsol, and then, with r²SCAN, the best at each charge that the defect held. A relaxation stops, often at its first step in the second functional, once it is predicted to gain under 4 meV more in the first or 8 meV in the second (16 after its first step), and that gain is counted. One that runs out of steps may have up to 50 meV left. The size correction (after Kumagai and Oba) uses a static permittivity of 20 to 26 by axis. Of the structures in PBEsol, 16 began from random distortions, at charges of +1 and −1, and ten of these came to no usable end. Where PBEsol left other forms near the best there, the lowest few were relaxed in r²SCAN too. Next, one in PBEsol began from the best structure of a nearby charge. Last, at +1, 16 in PBEsol began with two of the host's O atoms joined, which led to a lower state at a charge of +1. That stage, with its finds carried to nearby charges, lowered the first supercell's own state by 0.18 eV at +1.", "The 4f electrons of Er are held in the core, so any band edge, level or trapping that they would bring is left out.", "The search didn't go past a charge of +1, at which two O are bonded to each other. Such a state can often take a further hole, so a higher charge may be stable.", "This Er has no valence electron left to give once the defect's charge is −1, so at +1 the further holes are on the host's atoms.", "Only the nearest neighbours are listed, so longer bonds may be left out.", "Every value leaves out spin–orbit coupling, which in r²SCAN narrows the host's gap by 0.03 eV (1%).", "The host was relaxed with its symmetry kept. On a coarser k-mesh that both codes took, VASP's gap with the supercell's PAW files differs from our DFT code's in HSE06 by −0.027 eV (−0.5%), and in DD-RSH-CAM by −0.045 eV (−0.7%). The conduction-band bottom is set by our DFT code's gap, so depths below it from VASP's cells would change by as much against VASP's own.", "DD-RSH-CAM's share of exact exchange comes from the electronic permittivity in r²SCAN, and wasn't made self-consistent. Fitted to the screening in the random-phase approximation on r²SCAN's bands, its inverse range is 1.51 Å⁻¹.", "The search can still miss a lower structure. In 91 settled defects of a random sample, twelve further random starting structures at each charge that they held lowered the least energy at some Fermi level by over 0.1 eV in 11, in r²SCAN's first supercell. The median of those falls was 0.4 eV (17% of the gap), and the largest 1.9 eV. Counting unstable charges too, 27 of 424 states fell by over 0.1 eV. This record's values include no such further random structures.", "At a charge of +1, the search's last stage replaced its earlier state, for a gain of under 0.5 eV. That earlier state could still be the lower in a larger supercell or a hybrid.", "To scale any error here, 0.1 eV is 1.8% of this crystal's gap in HSE06. The tests and other runs of ours that the methods' notes cite mostly used earlier builds of the programs."], "on r²SCAN": ["Aligned by the mean electrostatic potential, HSE06's valence-band top lies 0.73 eV below r²SCAN's, and its conduction-band bottom 0.41 eV above r²SCAN's, whose gap is 4.57 eV with the supercell's settings. Unless it is said below, a deep level stays put while those edges move, so its depth changes by that edge's shift.", "With r²SCAN, VASP also relaxed the states that are stable or nearly so in a larger supercell, of 192 atoms whose images lie 14.3 Å apart, and corrected them likewise. That changed their energies by +0.01 eV at +1, +0.02 eV at 0 with the hole trapped, +0.01 eV at 0 with the hole trapped in another way, 0.00 eV at 0 with the hole trapped in another way and −0.01 eV at −1. The results include those changes, while the structures and the relaxation that follows a capture are the first cell's. Any other charge takes the change of the nearest one that was repeated without a trapped carrier. Counting from the valence-band top, the first cell alone gave (+1/0) at 0.73 eV; (0/−1) at 0.77 eV.", "At the level (0/−1) the hole is localised on a single O (one with 2 Hf and 1 Zr neighbours). Its energy is taken from the orbital that it empties, in the distorted cell with that orbital filled, since r²SCAN would spread it out, and moves with the valence-band top from r²SCAN to HSE06.", "At a charge of −1, it has 7 O at 2.15 to 2.34 Å, where Zr had 7 O at 2.04 to 2.26 Å. At a charge of +1, it has 7 O at 2.19 to 2.37 Å, where Zr had 7 O at 2.04 to 2.26 Å, and one O atom has moved 0.8 Å towards the defect's site, and two O have formed a bond of 1.51 Å. At a charge of 0 the defect has the localised hole. 69% of its orbital is on one O, with 7% on another O nearby. The first O's 2 bonds to Hf, of 2.02 to 2.17 Å, lengthen by between 0.08 and 0.11 Å, and its bond to Zr, of 2.15 Å, lengthens by 0.15 Å.", "These energies put the crystal 19 meV per atom above its competing phases of other formulas, which is within the functional's error, so it is taken as level with them, which narrows the chemical potentials' range or fixes them.", "At a charge of 0 the defect can capture an electron from the conduction-band bottom, which frees 4.95 eV. The atoms then move, by 2.8 amu^½ Å in mass-weighted distance, and give 1.04 eV to phonons, so the emission peaks at 3.91 eV. Of that relaxation, 0.29 eV is the correction for the cell's size, mostly for the ions' polarisation beyond it. The motion and its forces are only those within the cell. By the forces that set off that motion, the phonons' mean energy is 51 meV, and so the Huang–Rhys factor is 20. That makes the band 0.54 eV wide at half its height in the cold, and 0.62 eV at 300 K. The two states' parabolas cross 3.7 eV up, which is the classical barrier to capture without light. Any error in HSE06's gap passes into these energies. Stiff modes rule the phonons' mean energy, so the Huang–Rhys factor is a lower bound. This isn't the light of a transition within Er's own d or f shells, which wasn't calculated. The electron is taken from its band's edge, though by this method it first traps itself in this crystal, by 0.38 eV, which would lower the zero-phonon line by as much. In our tests of an earlier version of this method in GaN, emission peaks were 0.15 to 0.9 eV too low, or 4 to 26% of its gap.", "By this method a hole also traps itself in the perfect crystal, by 0.58 eV, so no more than the rest of its depth binds it to the defect.", "O₂ is taken as no richer than at 1000 K and 1 bar, and all else is at 0 K. With the Fermi level less than 3.22 eV below the conduction-band bottom its energy is below zero, so it would form until it had pushed the Fermi level back.", "The charge 0 is stable by only 0.01 eV, which is within this method's error, so it may not be stable at all. HSE06 often makes so wide a gap too narrow, by a few tenths of an eV or, in the widest, by over 2 eV, so levels may lie further from one edge or both than is given, and one just inside the true gap may be missed. The edges' error also passes into the formation energies of charged states, and of those with a shallow or localised carrier.", "The chemical potentials rest on energies at 0 K in r²SCAN, by our DFT code, of the elements, the host and any competing phases, each relaxed within its symmetry and searched for lower magnetic states in small cells. Those phases were picked from lists of known and predicted crystals by earlier calculations and learned potentials' estimates, so one may have been missed. Unmeasured cells that seem to be only the host with a little of the guest weren't counted.", "The potentials depend on a compound of which our lists have no measured structure. If it isn't really so stable, the defect would usually cost less.", "In our DFT code's runs too the 4f electrons of Er were held in the core, which can put a potential that is counted from the metal some tenths of an eV off.", "Between the charges +1 and −1 this Er's Bader charge changes by only 0.01 e, so the carriers that make that difference probably lie mostly on the host's atoms."], "on HSE06": ["Our DFT code then relaxed the perfect cell and three of the defect's structures in HSE06, on the same lattice. The perfect cell's atoms moved by up to 0.02 Å, which gained 0.13 eV, and the defect's structures were given the same moves beforehand. The valence-band top and the gap of 5.74 eV are HSE06's by our DFT code for the crystal's own cell, whose atoms were relaxed likewise, but on a k-mesh and with its symmetry kept. That widened the gap by 0.03 eV.", "At each structure's end our DFT code searched for a lower electronic state, with the net spin free. The atoms were held in that search, so it can miss a state that is lower only once they have moved. For the states that count it found none more than 0.03 eV lower.", "With r²SCAN, VASP also relaxed the states that are stable or nearly so in a larger supercell, of 192 atoms whose images lie 14.3 Å apart, and corrected them likewise. That changed their energies by +0.01 eV at +1, 0.00 eV at 0 and −0.01 eV at −1. HSE06 wasn't run in that cell, and its energies at those charges are given the same changes. Any other charge takes the change of the nearest one that was repeated without a trapped carrier. Where its own hole is spread and not trapped, that state takes the change of the one without it.", "As the Fermi level rises through the gap, the defect's charge goes from +1 to −1. (+1/−1) lies 0.88 eV above the valence-band top and 4.86 eV below the conduction-band bottom. It takes more than one electron at once (negative U), and there the charge 0 lies 0.34 eV higher.", "Counting from the valence-band top, the study from r²SCAN's energies, in HSE06's gap of 5.71 eV on r²SCAN's structure, has (+1/0) at 0.73 eV; (0/−1) at 0.76 eV. That study's energy at a charge of 0 isn't plain r²SCAN's, whose self-interaction tends to spread a carrier. The trapped hole's energy is taken from its orbital, as calculated in the same structure without that carrier.", "At a charge of −1, it has 7 O at 2.16 to 2.35 Å, where Zr had 7 O at 2.03 to 2.26 Å. At a charge of +1, it has 7 O at 2.20 to 2.38 Å, where Zr had 7 O at 2.03 to 2.26 Å, and one O atom has moved 0.9 Å towards the defect's site, and two O have formed a bond of 1.45 Å.", "The defect's own relaxation in HSE06 gained 0.08 eV at +1, 0.04 eV at 0 and 0.03 eV at −1. With self-interaction taken out, the study in r²SCAN traps a hole 0.76 eV from the valence-band top, at a charge of 0. Methods can differ by half an eV or more on such a carrier, even on one structure.", "The following capture's numbers are only for information, and aren't settled, since one of its two states isn't counted as stable. At a charge of 0 the defect can capture an electron from the conduction-band bottom, which frees 5.20 eV. The atoms then move, by 3.1 amu^½ Å in mass-weighted distance, and give 1.11 eV to phonons, so the emission peaks at 4.09 eV. Of that relaxation, 0.23 eV is the correction for the cell's size, mostly for the ions' polarisation beyond it. The motion and its forces are only those within the cell. By the forces that set off that motion, the phonons' mean energy is 51 meV, and so the Huang–Rhys factor is 22. That makes the band 0.56 eV wide at half its height in the cold, and 0.64 eV at 300 K. The two states' parabolas cross 3.8 eV up, which is the classical barrier to capture without light. Any error in HSE06's gap passes into these energies. This capture is at the level (0/−1), 0.53 eV above the valence-band top and 5.20 eV below the conduction-band bottom. That isn't among the levels above, since the state at a charge of 0 misses being stable by 0.34 eV where it comes nearest. In that state, with one unpaired electron and 74% of the atoms' spin on one O, it has 7 O at 2.16 to 2.40 Å, where Zr had 7 O at 2.03 to 2.26 Å.", "HSE06 often makes so wide a gap too narrow, by a few tenths of an eV or, in the widest, by over 2 eV, so levels may lie further from one edge or both than is given, and one just inside the true gap may be missed."], "on DD-RSH-CAM": ["Our DFT code then relaxed the perfect cell and three of the defect's structures in DD-RSH-CAM, on the same lattice. The perfect cell's atoms moved by up to 0.06 Å, which gained 0.25 eV, and the defect's structures were given the same moves beforehand. The valence-band top and the gap of 6.72 eV are DD-RSH-CAM's by our DFT code for the crystal's own cell, whose atoms were relaxed likewise, but on a k-mesh and with its symmetry kept. That widened the gap by 0.06 eV. DD-RSH-CAM's share of exact exchange falls from 100% at short range to 20% at long range, which is the inverse of the crystal's electronic permittivity, and is half way between at 0.3 Å. Where a band edge is made of d levels whose shell isn't full, DD-RSH-CAM's gap can be far too wide: by 1 to 3 eV in the monoxides from MnO to NiO (Liu et al., 2020, J. Phys.: Condens. Matter 32, 015502). In our tests it is 0.7 eV too wide in TiO₂, whose shell is empty, and in LiCoO₂, whose cobalt has no moment, it is 6.5 eV where HSE06 gives 4.2.", "At each structure's end our DFT code searched for a lower electronic state, with the net spin free. The atoms were held in that search, so it can miss a state that is lower only once they have moved. For the states that count it found none more than 0.03 eV lower.", "With r²SCAN, VASP also relaxed the states that are stable or nearly so in a larger supercell, of 192 atoms whose images lie 14.3 Å apart, and corrected them likewise. That changed their energies by +0.01 eV at +1, 0.00 eV at 0 and −0.01 eV at −1. DD-RSH-CAM wasn't run in that cell, and its energies at those charges are given the same changes. Any other charge takes the change of the nearest one that was repeated without a trapped carrier. Where its own hole is spread and not trapped, that state takes the change of the one without it.", "As the Fermi level rises through the gap, the defect's charge goes from +1 to −1. (+1/−1) lies 1.58 eV above the valence-band top and 5.14 eV below the conduction-band bottom. It takes more than one electron at once (negative U), and there the charge 0 lies 0.22 eV higher.", "Counting from the valence-band top, the study from r²SCAN's energies, in HSE06's gap of 5.7 eV, has (+1/0) at 0.73 eV; (0/−1) at 0.76 eV. That puts (+1/0) 4.97 eV and (0/−1) 4.95 eV below HSE06's conduction-band bottom. That study's energy at a charge of 0 isn't plain r²SCAN's, whose self-interaction tends to spread a carrier. The trapped hole's energy is taken from its orbital, as calculated in the same structure without that carrier.", "At a charge of −1, it has 7 O at 2.16 to 2.37 Å, where Zr had 7 O at 2.03 to 2.29 Å. At a charge of +1, it has 7 O at 2.20 to 2.40 Å, where Zr had 7 O at 2.03 to 2.29 Å, and one O atom has moved 0.9 Å towards the defect's site, and two O have formed a bond of 1.45 Å.", "The defect's own relaxation in DD-RSH-CAM gained 0.13 eV at +1, 0.09 eV at 0 and 0.05 eV at −1. With self-interaction taken out, the study in r²SCAN traps a hole 0.76 eV from the valence-band top, at a charge of 0. Methods can differ by half an eV or more on such a carrier, even on one structure.", "The following capture's numbers are only for information, and aren't settled, since one of its two states isn't counted as stable. At a charge of 0 the defect can capture an electron from the conduction-band bottom, which frees 5.37 eV. The atoms then move, by 3.3 amu^½ Å in mass-weighted distance, and give 1.23 eV to phonons, so the emission peaks at 4.14 eV. Of that relaxation, 0.22 eV is the correction for the cell's size, mostly for the ions' polarisation beyond it. The motion and its forces are only those within the cell. By the forces that set off that motion, the phonons' mean energy is 51 meV, and so the Huang–Rhys factor is 24. That makes the band 0.59 eV wide at half its height in the cold, and 0.68 eV at 300 K. The two states' parabolas cross 3.5 eV up, which is the classical barrier to capture without light. Any error in DD-RSH-CAM's gap passes into these energies. This capture is at the level (0/−1), 1.36 eV above the valence-band top and 5.37 eV below the conduction-band bottom. That isn't among the levels above, since the state at a charge of 0 misses being stable by 0.22 eV where it comes nearest. In that state, with one unpaired electron and 81% of the atoms' spin on one O, it has 7 O at 2.15 to 2.40 Å, where Zr had 7 O at 2.03 to 2.29 Å."]}, "run_times": ["HSE06 single point, with a search for lower states, in our DFT code, 2 runs (96 atoms): 305 to 774 s each on 8 vCPUs (AMD EPYC).", "HSE06 relaxation, with a search for lower states, in our DFT code, 4 runs (96 atoms): 505 to 7,336 s each on 8 vCPUs (AMD EPYC, Intel Xeon).", "HSE06 band edges of the host in our DFT code (12 atoms): 17 s on 16 vCPUs (AMD EPYC).", "HSE06 relaxation of the host's own cell in our DFT code (12 atoms): 60 s on 8 vCPUs (Intel Xeon).", "HSE06 band edges of the host in our DFT code (12 atoms): 54 s on 8 vCPUs (Intel Xeon).", "DD-RSH-CAM single point, with a search for lower states, in our DFT code, 2 runs (96 atoms): 380 to 1,252 s each on 8 vCPUs (AMD EPYC).", "DD-RSH-CAM relaxation, with a search for lower states, in our DFT code, 4 runs (96 atoms): 1,147 to 8,715 s each on 8 vCPUs (AMD EPYC, Intel Xeon).", "DD-RSH-CAM band edges of the host in our DFT code (12 atoms): 31 s on 16 vCPUs (AMD EPYC).", "DD-RSH-CAM relaxation of the host's own cell in our DFT code (12 atoms): 119 s on 8 vCPUs (AMD EPYC).", "DD-RSH-CAM band edges of the host in our DFT code (12 atoms): 67 s on 8 vCPUs (AMD EPYC).", "HSE06 single point of a reference in our DFT code, 2 runs (2 atoms): 30 to 41 s each on 8 vCPUs (AMD EPYC).", "r²SCAN single point, with a search for lower states, in our DFT code, 4 runs (96 atoms): 56 to 152 s each on 8 vCPUs (AMD EPYC, Intel Xeon).", "r²SCAN single point of a reference in our DFT code, 2 runs (2 atoms): 5 to 8 s each on 8 vCPUs (AMD EPYC)."]}